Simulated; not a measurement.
{"material": "Pt on 6H-SiC(000-1)", "family": "contacts to silicon carbide", "design": {"semiconductor": "6H-SiC", "face": "(000-1)", "contact": "Pt"}, "name": "Pt on 6H-SiC(000-1)", "semiconductor": "6H-SiC", "semiconductor_face": "(000-1)", "contact": "Pt", "contact_structure": "fcc", "contact_space_group": "Fm-3m", "spin": "none, so any magnetic order is left out", "terminating_element": null, "segregated_element": null, "method": "Periodic cells of alternating semiconductor and contact, each with two interfaces and its own orientation of the contact, which takes the strain. The learned potential PET-MAD chose each cell's endings and arrangement. Our DFT code then relaxed all but the semiconductor's middle in r²SCAN (PAW, 480 eV). A barrier joins r²SCAN's Fermi level to the bulk's HSE06 band edges through the electrostatic potential in that middle, with spin–orbit coupling in the valence edge. It is the named face's, and the interface energy is the mean of that face's and the opposite one's. The interface energy is against the bulk semiconductor and the strained contact, whose strain energy is the learned potential's, at the chemical potentials given, which are in the middle of any range that is left free, and against the pure element for any added atoms. That with no reservoir has each cell at the potentials that favour it least, of those that the two crystals allow. A relaxation has settled once its forces are under 0.12 eV/Å and the next step promises under 0.03 eV, or once they are under 0.35 eV/Å and two steps have gained under 0.03 eV.", "check_against_measurements": {"summary": "This method failed its comparison with measurements on such contacts. Against 8 published barriers of cleanly laid or reacted contacts on bare 6H-SiC, it was 0.39 eV off (root mean square), and 0.18 eV too high on average. Seven more, on oxygen-covered 3C-SiC, were 0.71 eV too low. Over all 15, the difference between two contacts was 0.51 eV off, which is worse than the 0.41 eV of predicting none, and had the right sign in only 12 of 23 pairs that differ by 0.2 eV or more. Most compounds, and interface energies, are unchecked. The calculated gaps are 0.11 to 0.14 eV under the measured ones in Hara's thesis (Kyoto University). So these values are this method's, and aren't known to be a real contact's.", "properties": {}}, "notes": ["on this polar face the barrier is rough, as the potential's slope in the semiconductor's middle is followed in a straight line to the face", "every interface is clean and at 0 K; the search lets the outer 3 to 4 Å of each crystal mix, which for a reactive metal can take up most or all of the contact, as that may be only 11 Å thick", "the search is short and can miss the lowest arrangement, and the barriers have no image lowering or band bending", "the k-mesh is shifted to leave out the zone's centre, so states at a band's very edge aren't sampled; a negative barrier means that the Fermi level lies in the band, and its size is rough", "VASP supplied the band edges' small steps from the k-mesh to the true extrema, and the spin–orbit shift", "the search could add or remove outer atoms, so the element that meets the contact needn't be the one that usually ends this face"], "caution": "Some of these results are doubtful; see the notes after them.", "electron_barrier_eV": 0.93, "hole_barrier_eV": 1.98, "hse06_band_gap_eV": 2.91, "interface_energy_J_per_m2": -1.76, "interface_energy_with_no_reservoir_J_per_m2": -1.06, "values_are": "means over the cells", "cells_without_a_result": 0, "barrier_standard_error_eV": 0.27, "barrier_standard_error_is": "from the 0.27 eV by which such a contact's cells usually scatter", "chemical_potentials_against_the_elements_eV": {"Si": -0.36, "C": -0.36, "Pt": 0.0}, "cells": [{"contact_face": "(111)", "contact_strains_percent": [-4.4, -4.4], "area_angstrom2": 24.6, "formula": "C27Pt21Si33", "electron_barrier_eV": 0.93, "hole_barrier_eV": 1.98, "interface_energy_J_per_m2": -1.76, "rough_electron_barrier_at_the_opposite_face_eV": 1.71, "k_mesh": [6, 6, 1], "largest_force_eV_per_angstrom": 0.11, "relaxation_settled": true, "thickest_mixed_layer_angstrom": 3.7, "contact_atoms": 21, "contact_atoms_over_3.6_angstrom_from_the_semiconductors": 5, "structure_from_the_learned_potential": {"lattice_angstrom": [[4.615, 2.664, 0.0], [-4.615, 2.664, 0.0], [0.053, -0.054, 39.586]], "species": ["Pt", "Pt", "Pt", "Pt", "Si", "Pt", "Pt", "Pt", "Si", "Si", "Si", "C", "C", "C", "Si", "Si", "Si", "C", "C", "C", "Si", "Si", "Si", "C", "C", "C", "Si", "Si", "Si", "C", "C", "C", "Si", "Si", "Si", "C", "C", "C", "Si", "Si", "Si", "C", "C", "C", "Si", "Si", "Si", "C", "C", "C", "Si", "Si", "Si", "C", "C", "C", "Si", "Si", "Si", "C", "C", "C", "Si", "Si", "Si", "Pt", "Pt", "Pt", "Pt", "Pt", "Pt", "Si", "Si", "Pt", "Pt", "Pt", "Pt", "Pt", "Pt", "Pt", "Pt"], "cartesian_positions_angstrom": [[2.281, 2.238, -15.298], [-2.317, 2.26, -15.298], [0.001, 0.901, -15.298], [-0.012, 3.577, -15.323], [3.076, 3.562, -13.357], [-1.535, 3.949, -12.714], [0.43, 2.035, -12.708], [1.105, 4.695, -12.707], [-1.533, 4.397, -10.419], [1.498, 4.464, -10.416], [0.041, 1.805, -10.416], [3.078, 3.555, -9.847], [-3.075, 3.556, -9.725], [0.001, 3.555, -9.718], [3.077, 3.554, -7.916], [-3.076, 3.555, -7.859], [0.0, 3.555, -7.856], [1.548, 2.671, -7.244], [4.607, 2.672, -7.244], [-1.538, 2.656, -7.244], [-1.538, 2.66, -5.354], [-0.004, 0.004, -5.354], [1.545, 2.668, -5.354], [1.539, 0.889, -4.719], [-1.537, 0.889, -4.711], [0.001, 3.553, -4.719], [1.538, 0.888, -2.831], [-1.538, 0.888, -2.831], [0.0, 3.553, -2.831], [0.0, 1.776, -2.204], [1.538, 4.441, -2.204], [-1.538, 4.441, -2.204], [0.0, 1.776, -0.317], [1.538, 4.441, -0.317], [-1.538, 4.441, -0.317], [-1.538, 2.664, 0.307], [0.0, 0.0, 0.307], [1.538, 2.664, 0.307], [-1.538, 2.664, 2.2], [0.0, 0.0, 2.2], [1.538, 2.664, 2.2], [0.0, 1.776, 2.831], [1.538, 4.441, 2.831], [-1.538, 4.441, 2.831], [0.0, 1.775, 4.715], [1.538, 4.439, 4.715], [-1.539, 4.439, 4.715], [1.538, 0.884, 5.348], [-1.536, 0.888, 5.347], [-0.002, 3.552, 5.349], [1.538, 0.88, 7.229], [-0.004, 3.551, 7.23], [-1.535, 0.886, 7.228], [1.539, 2.661, 7.84], [-0.001, -0.003, 7.876], [-1.539, 2.66, 7.876], [1.54, 2.661, 9.709], [-1.538, 2.659, 9.771], [-0.001, 5.327, 9.77], [0.009, 3.544, 10.378], [1.538, 0.893, 10.382], [3.067, 3.543, 10.389], [0.29, 3.385, 12.231], [1.534, 1.214, 12.235], [2.782, 3.385, 12.253], [-0.273, 1.62, 13.69], [-1.277, 4.258, 13.694], [-3.101, 2.091, 13.714], [1.628, 2.692, 15.731], [-1.502, 2.554, 16.084], [-0.141, 0.067, 16.063], [1.532, 1.026, 17.426], [0.209, 3.493, 17.429], [-1.489, 0.882, 19.477], [-3.804, 2.225, 19.249], [0.824, 2.218, 19.363], [-1.486, 3.533, 19.191], [1.582, 3.537, 21.825], [-0.723, 4.863, 21.798], [-0.727, 2.208, 21.826], [-3.03, 3.533, 21.787]]}, "structure_relaxed_in_r2scan": {"lattice_angstrom": [[4.615, 2.664, 0.0], [-4.615, 2.664, 0.0], [-0.071, -0.062, 39.561]], "species": ["Pt", "Pt", "Pt", "Pt", "Si", "Pt", "Pt", "Pt", "Si", "Si", "Si", "C", "C", "C", "Si", "Si", "Si", "C", "C", "C", "Si", "Si", "Si", "C", "C", "C", "Si", "Si", "Si", "C", "C", "C", "Si", "Si", "Si", "C", "C", "C", "Si", "Si", "Si", "C", "C", "C", "Si", "Si", "Si", "C", "C", "C", "Si", "Si", "Si", "C", "C", "C", "Si", "Si", "Si", "C", "C", "C", "Si", "Si", "Si", "Pt", "Pt", "Pt", "Pt", "Pt", "Pt", "Si", "Si", "Pt", "Pt", "Pt", "Pt", "Pt", "Pt", "Pt", "Pt"], "cartesian_positions_angstrom": [[2.26, 2.246, -15.296], [-2.334, 2.263, -15.291], [-0.027, 0.9, -15.308], [-0.033, 3.578, -15.318], [3.075, 3.559, -13.325], [-1.539, 3.95, -12.711], [0.429, 2.015, -12.702], [1.1, 4.677, -12.704], [-1.538, 4.399, -10.412], [1.505, 4.459, -10.408], [0.031, 1.8, -10.409], [3.077, 3.549, -9.842], [-3.08, 3.552, -9.727], [0.001, 3.555, -9.722], [3.076, 3.553, -7.904], [-3.075, 3.554, -7.855], [-0.002, 3.554, -7.854], [1.545, 2.67, -7.242], [4.608, 2.672, -7.244], [-1.539, 2.655, -7.24], [-1.538, 2.66, -5.351], [-0.007, 0.005, -5.354], [1.542, 2.667, -5.352], [1.537, 0.887, -4.718], [-1.541, 0.888, -4.709], [-0.0, 3.555, -4.718], [1.538, 0.888, -2.831], [-1.538, 0.888, -2.831], [0.0, 3.553, -2.831], [0.0, 1.776, -2.204], [1.538, 4.441, -2.204], [-1.538, 4.441, -2.204], [0.0, 1.776, -0.317], [1.538, 4.441, -0.317], [-1.538, 4.441, -0.317], [-1.538, 2.664, 0.307], [0.0, 0.0, 0.307], [1.538, 2.664, 0.307], [-1.538, 2.664, 2.2], [0.0, 0.0, 2.2], [1.538, 2.664, 2.2], [0.0, 1.776, 2.831], [1.538, 4.441, 2.831], [-1.538, 4.441, 2.831], [0.002, 1.777, 4.716], [1.539, 4.44, 4.716], [-1.536, 4.44, 4.716], [1.54, 0.886, 5.348], [-1.535, 0.889, 5.347], [-0.0, 3.553, 5.349], [1.541, 0.885, 7.233], [-0.002, 3.554, 7.233], [-1.531, 0.89, 7.23], [1.542, 2.666, 7.838], [0.002, 0.0, 7.873], [-1.536, 2.663, 7.874], [1.545, 2.67, 9.71], [-1.535, 2.666, 9.776], [0.003, 5.332, 9.777], [0.013, 3.549, 10.38], [1.542, 0.903, 10.38], [3.073, 3.551, 10.394], [0.304, 3.38, 12.233], [1.53, 1.236, 12.231], [2.78, 3.39, 12.258], [-0.271, 1.629, 13.71], [-1.276, 4.263, 13.691], [-3.104, 2.108, 13.714], [1.635, 2.702, 15.684], [-1.468, 2.57, 16.105], [-0.196, 0.057, 16.091], [1.52, 1.02, 17.364], [0.261, 3.486, 17.41], [-1.453, 0.86, 19.415], [-3.77, 2.207, 19.252], [0.861, 2.197, 19.347], [-1.46, 3.506, 19.17], [1.552, 3.526, 21.823], [-0.759, 4.852, 21.779], [-0.757, 2.192, 21.811], [-3.055, 3.517, 21.774]]}}], "notes_on_the_results": {"notes": ["in its cell the two crystals have mixed, so the interface isn't abrupt: the barrier there is that of the mixed layer found, and not of the contact's own crystal and face, and the interface energy includes the heat of that reaction, as far as this thin cell and short search let it go", "the search could add or remove atoms at the chemical potentials given, as if from a reservoir, and the interface energy includes what that gained; had the two crystals been their only source, with pure elements left over, the same cells would give −1.06 J/m², or less if those elements reacted in turn"]}, "run_times": ["structure search with the learned potential PET-MAD, 6 runs (81 to 190 atoms): 466 to 998 s each on 16 vCPUs (AMD EPYC).", "r²SCAN relaxation in our DFT code (81 atoms): 85 s on 16 vCPUs (AMD EPYC).", "r²SCAN single point in our DFT code (81 atoms): 200 s on 16 vCPUs (AMD EPYC)."]}